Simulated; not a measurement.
{"formula": "RbBi2CuBr8", "space_group": "P-1", "property": "orbital make-up of the electronic states", "method": {"name": "r²SCAN+rVV10, with Löwdin's projections of the states", "program": "our DFT code", "known_error": "In our tests on 61 crystals, our DFT code and VASP agreed within 0.05 eV on a centre and 1 point on a share nine times in ten, but another choice of orbitals often changes a share by 10 to 60% of itself, and typically moves a centre by 0.1 eV, or by 0.3 for an early metal's d and 0.7 for a metal's p."}, "notes": ["Our DFT code projects the states on free atoms' orbitals, made orthogonal by Löwdin's method, and our own script averages over energy, so counts and shares are approximate.", "A shell's centre is the mean energy of the middle 80% of its filled states, over all its element's atoms, and its marks are the means around their 10% and 90% points. Its count includes its share of the bonds, so a formally empty shell has one too.", "Energies are from the valence-band top, and states are counted down to −12 eV, or −17 for Rb 4p, Bi 6s, Bi 6p and Br 4p. A shell may have gaps between its marks, so its centre is a mean and needn't be a level. Weight in a distant band can pull a mark far out, and the centre too.", "The shares of the highest filled and the lowest empty state are means over any states that are degenerate with them. Those within 0.3 eV can differ, since a flatter band nearby can outweigh that state.", "The rest of the states lies in shells that aren't named, such as most elements' outer s, or in no orbital, as between the atoms. Most metals' empty p shells aren't projected on, so their neighbours' counts and shares take in part of that weight.", "These states are calculated without spin–orbit coupling, which would split Bi 6p, Br 4p and Rb 4p.", "The remaining notes are on the crystal's structure and ground state.", "r²SCAN binds monovalent Cu in halides too weakly against divalent Cu and the metal, by 0.3 to 0.5 eV for each Cu atom in our tests against measurement. So it makes the real CuCl, CuBr and CuI unstable, and halides with less Cu too stable.", "r²SCAN+rVV10 puts Cu's and Ag's filled d levels too high, so such a compound's gap is typically 1 to 2 eV too narrow, and can close.", "With spin–orbit coupling a gap in r²SCAN+rVV10 is usually too narrow, so it needn't be nearer the real one than the gap without."], "values": {"filled_shells": {"Rb 4p": {"electrons_per_atom": 6.0, "centre_eV": -10.23, "lower_mark_eV": -10.3, "upper_mark_eV": -10.2}, "Bi 6s": {"electrons_per_atom": 2.0, "centre_eV": -10.67, "lower_mark_eV": -13.8, "upper_mark_eV": -4.6}, "Bi 6p": {"electrons_per_atom": 2.0, "centre_eV": null, "lower_mark_eV": null, "upper_mark_eV": -3.4}, "Cu 3d": {"electrons_per_atom": 9.8, "centre_eV": -0.39, "lower_mark_eV": -2.0, "upper_mark_eV": -0.1}, "Br 4p": {"electrons_per_atom": 5.4, "centre_eV": -2.69, "lower_mark_eV": -4.4, "upper_mark_eV": -1.5}}, "shares_within_0.3_eV_of_the_valence_band_top_percent": {"Cu 3d": 74, "Br 4p": 20, "Bi 6p": 1, "the rest": 5}, "shares_within_0.3_eV_of_the_conduction_band_bottom_percent": {"Bi 6p": 69, "Br 4p": 20, "the rest": 10}, "shares_of_the_highest_filled_state_percent": {"Cu 3d": 68, "Br 4p": 22, "the rest": 10}, "shares_of_the_lowest_empty_state_percent": {"Bi 6p": 71, "Br 4p": 17, "Cu 3d": 1, "the rest": 11}}, "structure": {"cell": {"a": 6.59, "b": 8.447, "c": 8.36, "alpha": 82.82, "beta": 65.29, "gamma": 90.3}, "sites": [["Rb", "1a", 0, 0, 0], ["Bi", "2i", 0.0106, 0.2598, 0.4815], ["Cu", "1c", 0, 0.5, 0], ["Br", "2i", 0.2079, 0.6944, 0.7809], ["Br", "2i", 0.274, 0.0151, 0.2735], ["Br", "2i", 0.2702, 0.5467, 0.2623], ["Br", "2i", 0.2876, 0.2543, 0.6436]], "relaxed_in": "r²SCAN+rVV10", "starting_structure": "a calculated one from the Alexandria database"}, "ground_state": {"method": "r²SCAN+rVV10", "program": "our DFT code", "energy_above_hull_meV_per_atom": 70, "magnetic_order": "none"}, "notes_on_the_results": {"notes": ["Part of Bi 6p lies far down, among the s bands, which pull its lower mark down to −13.2 eV, and can pull its centre too, which comes out at −4.95 eV, so neither is given as a value.", "The highest energy at which Rb 4p holds most of the states is −10.14 eV, and the next band begins 5.10 eV above that."]}, "run_times": {"this_property": ["Our DFT code, r²SCAN+rVV10 single point with density of states (12 atoms, 48 k-points, 504-point k-mesh for the density of states): 68 s on 16 vCPUs (Intel Xeon)."]}}